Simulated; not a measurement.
{"formula": "Cu2CdGeS4", "space_group": "Pmn2_1", "property": "point defect", "of": {"defect": "Al on Ge's site"}, "method": {"name": "r²SCAN supercell at one k-point, searched from several starting structures in PBEsol, corrected for its size, and set against HSE06's band edges", "program": "VASP 6.6.1, with our DFT code for the band edges and the permittivity, and pydefect 0.10.1 for the correction", "known_error": "Twenty-four acceptors' levels were 0.26 eV from measured ones on average, and mostly too deep; formation energies were 0.5 eV off for Schottky and Frenkel pairs, nearly all in halides, and a like calculation of neutral oxygen vacancies was 0.8 eV off."}, "notes": ["Charges from +1 to −1 were calculated, in a supercell of 64 atoms whose images lie 11.9 Å apart. There, at one mean-value k-point, away from Γ, VASP relaxed six defect structures with PBEsol, and then, with r²SCAN, the best at each charge that the defect held. A relaxation stops, often at its first step in the second functional, once it is predicted to gain under 4 meV more in the first or 8 meV in the second, and that gain is counted. One that runs out of steps may have up to 50 meV left. The size correction (after Kumagai and Oba) uses a static permittivity of 9.8 to 10.7 by axis.", "Only the nearest neighbours are listed, so longer bonds may be left out.", "The remaining notes are on the crystal's structure and ground state.", "r²SCAN puts Cu's and Ag's filled d levels too high, so such a compound's gap is typically 0.6 to 1.1 eV too narrow, and can close."], "structure": {"cell": {"a": 7.698, "b": 6.536, "c": 6.293}, "sites": [["Cu", "4b", 0.2494, 0.172, 0], ["Cd", "2a", 0, 0.3423, 0.498], ["Ge", "2a", 0, 0.6776, 0.9958], ["S", "2a", 0, 0.3451, 0.9027], ["S", "2a", 0, 0.7047, 0.3523], ["S", "4b", 0.2304, 0.8449, 0.863]], "relaxed_in": "r²SCAN", "starting_structure": "a measured one from the Crystallography Open Database"}, "values": {"host_band_gap_eV": 1.67, "stable_charges": [0, -1], "transition_levels": [{"charges": "0/-1", "above_valence_band_eV": 0.09, "below_conduction_band_eV": 1.59, "kind": "shallow acceptor"}], "formation_energy_with_fermi_level_at_valence_band_top_eV": {"0": 1.02, "-1": 1.11}, "formation_energy_with_fermi_level_in_mid_gap_eV": 0.28, "growth_for_these_energies": {"favours_the_defect": "most", "chemical_potentials_from_elements_at_0_K_eV": {"Al": -2.22, "Ge": 0.0}, "in_equilibrium_with": ["solid CdS from the Materials Project", "solid Cu₅Ge₂S₇ (structure by analogy)", "solid CuAlS₂ from the Materials Project"]}}, "ground_state": {"method": "r²SCAN", "program": "our DFT code", "energy_above_hull_meV_per_atom": 0, "magnetic_order": "none"}, "notes_on_the_results": {"notes": ["Aligned by the mean electrostatic potential, HSE06's valence-band top lies 0.69 eV below r²SCAN's, and its conduction-band bottom 0.16 eV above r²SCAN's, whose gap is 0.83 eV with the supercell's settings. Unless it is said below, a deep level stays put while those edges move, so its depth changes by that edge's shift.", "The level (0/−1) is shallow: no deeper state of its hole was found by a search that began in PBEsol, and a hydrogen-like model with a calculated band mass of 0.68 free-electron masses binds it by roughly 0.087 eV.", "At a charge of −1, it has 4 S at 2.24 Å, where Ge had 4 S at 2.25 Å.", "With the Fermi level less than 0.56 eV below the conduction-band bottom its energy is below zero, so it would form until it had pushed the Fermi level back."]}, "run_times": {"this_property": ["Our DFT code, r²SCAN single point (16 atoms, 36 k-points): 9 s on 4 vCPUs (AMD EPYC).", "Our DFT code, HSE06 single point (16 atoms, 54 k-points): 75 s on 16 vCPUs (AMD EPYC).", "Our DFT code, r²SCAN single point with band energies (16 atoms, 64 k-points, bands at 4 k-points): 14 s on 4 vCPUs (AMD EPYC).", "Our DFT code, r²SCAN DFPT Γ-point phonons, permittivity and Born charges with their ground state (16 atoms, 72 k-points, 504-point k-mesh for the density and further k-points of its own for the field's response): 3.0 min on 16 vCPUs (AMD EPYC).", "pydefect, finite-size charge corrections, 5 runs: 2 s each on 4 vCPUs (Intel Xeon), summing to 10 s.", "Its runs, timed or not, include those on the perfect crystal, and any on an element, but not those behind its hull of competing phases."]}}